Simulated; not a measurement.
{"property": "how strain changes a hop's barrier", "host": "4H-SiC", "formula": "SiC", "defect": "an interstitial Cu", "symbol": "Cu_i", "method": "Plane-wave PAW DFT, in a supercell of 160 sites with one k-point away from Γ, Gaussian smearing of 0.01 eV and no symmetry, at 0 K and without vibrations, dispersion or spin–orbit coupling. The starts are the lowest form and the highest saddle of the lowest path for long-range travel that a search with elastic bands had found in r²SCAN, without strain and with an older build. r²SCAN relaxed the atoms to 0.005 eV/Å without strain, and to 0.01 at each strain of the series. The saddle, to twice those forces, came from a minimum-mode search that tested its curvature and order once but not its ends, and was mostly followed by relaxations across that mode and our own Newton steps along it. HSE06 and PBEsol each moved the atoms again, without strain. Each method has its own lattice and elastic constants, and its cutoff's middle is 450 eV in r²SCAN, 390 eV in HSE06 and 390 eV in PBEsol. Each relaxed cell was searched for lower electronic states. A strained one starts from the unstrained structure and magnetic order, so another form may come lower under strain. Dipoles come from the stress less the perfect supercell's, averaged over the defect's own symmetry. Charged formation energies have Kumagai and Oba's correction, with r²SCAN's static permittivity and its slope in the strain. Their dipoles take the band edge's own slope, in place of the program's estimated offset. A barrier is a plain difference of energies.", "known_error": "This kind missed its check against measurements. The main methods missed five measured migration volumes, all small, by 93% of their mean size on average. Only one was in a host with a gap, germanium, where r²SCAN has the right sign but over twice the size. No saddle's anisotropy was checked. A migration volume can depend on the supercell's size, mostly in oxides and Ge. In r²SCAN a larger supercell changed 13 of 77 migration volumes by over 10% and 0.5 Å³, with a median of 19% among those. Ten of them were among the 32 in oxides, and two among the five in Ge.", "definitions": "Strain and stress are positive in tension. The conventional cell's a lies along x and its b in the plane of x and y, and tensors are listed as xx, yy, zz, yz, xz and xy. The elastic dipole is minus the formation energy's slope in the strain, with the atoms' chemical potentials fixed. The relaxation volume is that energy's slope in the pressure, where 1 Å³ is 6.24 meV/GPa. It's the crystal's change of volume at a fixed number of sites. An atom's listed neighbours are only its nearest, and may leave out bonds that are over about a tenth longer. A charged defect's values depend on where its electrons go, and have the Fermi level tied to the valence band's top unless they name the conduction band. Where a strain splits either edge, dipoles and slopes take its mean. The barrier is the saddle's energy over the lowest form's, which needn't lie beside it, and leaves out the defect's formation. The migration dipole is the saddle's less the mean over the lowest form's orientations, and a positive migration volume means that pressure raises the barrier. Under biaxial strain the crystal is a film on the named plane with a free face, and under uniaxial stress a bar along the named direction with free sides, both by linear elasticity. Slopes are for the printed orientation under each equivalent plane or direction. The series takes at each sign the one that lowers the energy most, as if the defect could turn, and does so for the form and the saddle separately, so it gives the easiest copy of this hop, which needn't be enough for long-range travel. The barrier's slopes hold only while a strain splits the lowest form's orientations by less than kT.", "notes": ["Another path's top lay within 0.15 eV of this saddle, and could come lower under strain.", "This charge needn't be the stable one at a given Fermi level."], "host_crystal": {"space_group": "P6_3mc", "a_b_c_Å": {"r²SCAN": [3.078, 3.078, 10.077], "HSE06": [3.073, 3.073, 10.056], "PBEsol": [3.078, 3.078, 10.075]}, "volume_per_atom_Å3": {"r²SCAN": 10.33, "HSE06": 10.28, "PBEsol": 10.33}, "bulk_modulus_GPa": {"r²SCAN": 227, "HSE06": 233, "PBEsol": 222}, "elastic_constants_in_r²SCAN_GPa": {"C11": 524, "C12": 108, "C13": 51, "C33": 573, "C44": 172, "C66": 208}, "band_gap_eV": {"r²SCAN": 2.61, "HSE06": 3.15, "PBEsol": 2.12}, "gap_under_pressure_meV_per_GPa": {"r²SCAN": 2.2, "HSE06": 2.4, "PBEsol": 1.1}}, "lowest_form": {"charge": 1, "net_spin_μB": 0, "structure_in_r²SCAN": {"point_group_within_0.1_Å": "3m", "in_words": "One Cu lies between the sites, with 4 C at 1.96 to 1.97 Å and 6 Si at 2.29 to 2.31 Å.", "nearest_atoms_Å": ["Cu 0.00 0.00 0.00", "C -1.61 0.92 0.65", "C 1.60 0.93 0.65", "C -0.01 -1.85 0.65", "C 0.00 0.00 -1.97", "Si 0.00 1.87 1.32", "Si 1.62 -0.94 1.32", "Si 1.62 0.94 -1.34", "Si -0.01 -1.87 -1.34", "Si -1.63 -0.94 1.32", "Si -1.62 0.94 -1.34"]}, "Bader_charges_and_volumes_in_r²SCAN": "Cu +0.32 e and 8.7 Å³; the perfect host's C -2.89 e and 16.4 Å³; the perfect host's Si +2.89 e and 4.2 Å³", "elastic_dipole_eV": {"r²SCAN": [16.0, 16.0, 11.6, 0.0, 0.0, 0.0], "HSE06": [16.2, 16.2, 11.8, 0.0, 0.0, 0.0], "PBEsol": [15.7, 15.7, 11.0, 0.0, 0.0, 0.0]}, "relaxation_volume_Å3": {"r²SCAN": 10.3, "HSE06": 10.1, "PBEsol": 10.2}, "relaxation_volume_with_the_Fermi_level_at_the_conduction_band_Å3": {"r²SCAN": 10.6, "HSE06": 10.5, "PBEsol": 10.4}}, "saddle": {"charge": 1, "net_spin_μB": 0, "structure_in_r²SCAN": {"point_group_within_0.1_Å": "m", "in_words": "One Cu lies between the sites, with 3 C at 2.02 to 2.03 Å, 3 Si at 2.04 Å and 1 Si at 2.36 Å.", "nearest_atoms_Å": ["Cu 0.00 0.00 0.00", "C -1.22 1.13 1.14", "C 0.38 -1.62 1.14", "C -1.22 -0.71 -1.47", "Si 0.42 -1.77 -0.92", "Si -1.33 1.25 -0.92", "Si 0.42 0.24 1.98", "Si 1.92 1.11 -0.80"]}, "Bader_charges_and_volumes_in_r²SCAN": "Cu +0.06 e and 9.0 Å³", "elastic_dipole_eV": {"r²SCAN": [15.7, 19.2, 16.9, 1.3, 2.3, -3.0], "HSE06": [15.7, 19.5, 17.4, 1.5, 2.5, -3.3], "PBEsol": [15.2, 18.5, 15.9, 1.2, 2.1, -2.8]}, "relaxation_volume_Å3": {"r²SCAN": 12.2, "HSE06": 12.1, "PBEsol": 12.0}, "relaxation_volume_with_the_Fermi_level_at_the_conduction_band_Å3": {"r²SCAN": 12.6, "HSE06": 12.4, "PBEsol": 12.1}}, "hop": {"largest_moves_between_its_ends": "Cu by (1.5, 0.9, -0.6) Å", "barrier_eV": {"r²SCAN": 1.7, "HSE06": 1.69, "PBEsol": 1.68}, "migration_dipole_eV": {"r²SCAN": [-0.3, 3.2, 5.4, 1.3, 2.3, -3.0], "HSE06": [-0.5, 3.3, 5.5, 1.5, 2.5, -3.3], "PBEsol": [-0.4, 2.8, 4.9, 1.2, 2.1, -2.8]}, "migration_volume_Å3": {"r²SCAN": 1.9, "HSE06": 1.9, "PBEsol": 1.8}, "slopes_of_the_barrier": {"meV_per_%_of_biaxial_strain": {"(0 0 1)": {"r²SCAN": -19, "HSE06": -17, "PBEsol": -14}}, "meV_per_%_of_strain_under_uniaxial_stress": {"[1 0 0], [1 1 0]": {"r²SCAN": 13, "HSE06": 16, "PBEsol": 14}, "[0 1 0]": {"r²SCAN": -49, "HSE06": -52, "PBEsol": -45}}}, "classical_rates_with_an_assumed_prefactor_of_1e13_per_s": {"at_400_°C": {"log10_of_hops_per_s": {"r²SCAN": 0.3, "HSE06": 0.4, "PBEsol": 0.4}, "factor_at_1_GPa_of_pressure": {"r²SCAN": 0.81, "HSE06": 0.81, "PBEsol": 0.83}, "range_of_the_methods_in_decades": 0.1}, "at_1000_°C": {"log10_of_hops_per_s": {"r²SCAN": 6.3, "HSE06": 6.3, "PBEsol": 6.3}, "factor_at_1_GPa_of_pressure": {"r²SCAN": 0.9, "HSE06": 0.9, "PBEsol": 0.9}, "range_of_the_methods_in_decades": 0.0}}}, "agreement_of_the_methods": "Each of the defect's volumes and slopes has 3 methods. Of the 8 that aren't close to zero, they agree on every sign, and their range is a median 6% of the largest size.", "series_in_r²SCAN": {"hydrostatic_pressure": {"volume_change_%": [-1.5, 0.0, 1.5], "pressure_GPa": [3.51, 0.0, -3.3], "lowest_form": {"mean_distance_from_Cu_to_its_4_nearest_C_Å": [1.957, 1.965, 1.974]}, "saddle": {"mean_distance_from_Cu_to_its_3_nearest_C_Å": [1.997, 2.022, 2.048]}, "barrier_eV": [1.739, 1.696, 1.657]}, "biaxial_strain_on_(0 0 1)": {"strain_%": [-2.0, -1.0, 0.0, 1.0, 2.0], "stress_GPa": [-13.58, -6.51, 0.0, 5.98, 11.45], "volume_change_per_unit_strain": 1.82, "lowest_form": {"mean_distance_from_Cu_to_its_4_nearest_C_Å": [1.945, 1.955, 1.965, 1.976, 1.988]}, "saddle": {"mean_distance_from_Cu_to_its_3_nearest_C_Å": [1.981, 2.0, 2.022, 2.046, 2.066]}, "barrier_eV": [1.726, 1.713, 1.696, 1.675, 1.648]}, "uniaxial_stress_along_[1 0 0]_unless_another_is_named": {"strain_%": [-1.0, 0.0, 1.0], "stress_GPa": [-5.12, 0.0, 4.86], "volume_change_per_unit_strain": 0.73, "lowest_form": {"mean_distance_from_Cu_to_its_4_nearest_C_Å": [1.961, 1.965, 1.97]}, "saddle": {"direction": ["[1 0 0]", null, "[0 1 0]"], "mean_distance_from_Cu_to_its_3_nearest_C_Å": [2.017, 2.022, 2.043]}, "barrier_eV": [1.681, 1.696, 1.649]}}, "run_times": ["r²SCAN relaxation and search for lower states of the perfect supercell, in the DFT code (160 atoms): 68 s on 8 vCPUs (AMD EPYC).", "r²SCAN relaxation and search for lower states, in the DFT code (161 atoms): 96 s on 8 vCPUs (AMD EPYC).", "r²SCAN relaxations and searches for lower states under strain of the perfect supercell, in the DFT code, 4 runs (160 atoms): 83 to 167 s each on 8 vCPUs (AMD EPYC).", "r²SCAN relaxations and searches for lower states under strain, in the DFT code (161 atoms): 592 s on 8 vCPUs (AMD EPYC).", "r²SCAN saddle search and search for lower states, in the DFT code (161 atoms): 321 s on 8 vCPUs (AMD EPYC).", "r²SCAN saddle searches and searches for lower states under strain, in the DFT code (161 atoms): 587 s on 8 vCPUs (AMD EPYC).", "HSE06 relaxation and search for lower states of the perfect supercell, in the DFT code (160 atoms): 23 s on one H100.", "HSE06 relaxation and search for lower states, in the DFT code (161 atoms): 24 s on one H200.", "HSE06 saddle search and search for lower states, in the DFT code (161 atoms): 34 s on one H200.", "PBEsol relaxation and search for lower states of the perfect supercell, in the DFT code (160 atoms): 33 s on 8 vCPUs (AMD EPYC).", "PBEsol relaxation and search for lower states, in the DFT code (161 atoms): 30 s on 8 vCPUs (AMD EPYC).", "PBEsol saddle search and search for lower states, in the DFT code (161 atoms): 38 s on 8 vCPUs (AMD EPYC)."]}